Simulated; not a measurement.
{"title": "A matched pair for the selective deposition of HfO₂: HfCl₄, with imidazole as the inhibitor, on Cu(111) and on SiO₂", "precursor": "HfCl₄ [hafnium tetrachloride]", "inhibitor": "imidazole", "series": ["Selective deposition: HfCl₄ [hafnium tetrachloride], after each inhibitor, on two surfaces. The first is bare Cu(111), and the second is amorphous SiO₂ with 4.1 OH per nm²"], "method": "Plane-wave PAW DFT, on periodic slabs. Learned potentials quenched any glass and proposed the poses and paths, and r²SCAN+rVV10 refined the lowest, so it gives the structures, bond lengths and charges. The other functionals' energies are single points on those structures, with hybrids only where the slab has a gap. A lower pose or path may exist, and only a few sorts of first reaction were searched. On a layer those were up to three sorts at what is left of the surface, and one attack on the inhibitor.", "known_errors": "Such calculations failed our test of whether they predict a measured selectivity. A kinetic rule, which we fixed beforehand, turned their energies into a call of growth on one surface, on the other, or with no selectivity. It was right for 22 of 50 published cases (44%), where always saying “no selectivity” is right for 25. Of the 25 selective cases it got 6 and had 3 backwards, and it called 9 of the other 25 selective. Where all the functionals agreed it was right for 19 of 38. On 24 further cases it got 11, as does that same guess. This tests the slabs, the energies and that rule together, and says nothing of any one energy's accuracy. The simpler comparisons of rates that are given here weren't tested themselves, and neither they nor the methods' agreement should be read as a forecast of whether or where a film grows. Each surface is one small, ideal patch, which is taken to stay as it is. A rate is that of the most reactive site that was found, however scarce, so a face with few such sites can seem as reactive as one with many. Steps, grain boundaries, dirt, later reactions, the precursor's decomposition in the gas and the growth of nuclei are left out, so a ratio of first steps' rates isn't a film's selectivity. This method's transition states missed our check against measurements: r²SCAN+rVV10 put 18 of 19, mostly of small molecules on silicon and metals, lower against the gas than experiments do, and was off by 0.38 eV on average (76% of their mean size, or 3.7 decades in a rate at 250 °C), and rev-vdW-DF2 by 0.30 eV (59%). A second check judged r²SCAN+rVV10's mean errors by pass marks that we fixed beforehand. Its measurements are mostly of small molecules, and its desorptions mostly of weakly bound ones, near 200 K. The 55 free-energy barriers to desorption from metals were 22% off, mostly too high, which passes, but is no better than guessing one value for all (rev-vdW-DF2 was 30% off, mostly too low, and misses). Without Au and Ag r²SCAN+rVV10's error is 32%, which would miss. The 31 on bare oxides and graphite were 18% off, which passes (rev-vdW-DF2 was 29% off, and misses). The 20 prefactors of desorption were 1.5 decades off, mostly too high, which only just passes, but is no better than guessing one value for all. The 16 free-energy barriers to a first reaction on metals were 26% off, mostly too low, which misses (rev-vdW-DF2 was 26% off, mostly too low, and misses). The 14 free-energy barriers to a layer's decomposition on metals were 51% off, mostly too high, which misses, and is no better than guessing one value for all (rev-vdW-DF2 was 50% off, and misses). The worst was four times too high, in a perfect layer that left its fragments no free site, and 3 more layers gave no value. The 10 chances that a precursor reacts at a collision were 4.2 decades off, too high in 8, which misses, and is no better than guessing one value for all (rev-vdW-DF2 was 4.0 decades off, too high in 8, and misses). About half of those references are our estimates from the dose that saturates a face, whereas the calculation is for its best site. The 12 chances that H₂ or CH₄ reacts at a collision with a metal were 1.6 decades off, too high in 12, which passes (rev-vdW-DF2 was 1.0 decades off, too high in 10, and passes). The 43 full layers' densities were 27% off, which misses. On metals the outcome was right for 42 of 43 molecules that react on heating, and 18 of 27 that leave whole, which misses. Another 5 of its slowest cases hadn't ended. No rate was checked for a precursor of Mo, Ru or Hf, on a native oxide, or for any precursor on a layer. The SiO₂ slab isn't in its lowest form. The values here count from the slab as it was prepared, unless they say otherwise.", "definitions": "Energies are electronic ones, in eV, with no zero-point term. A binding energy, a top and a reaction energy count from the surface and the molecule apart, and are negative where they lie lower. A reaction's top is its highest saddle, or what stands in for one, and its products may lie higher still. Its barrier is that top above the whole molecule's bound state, as it's given. No barrier was searched between that state and the gas or a path's start, so the desorption barrier is taken as the binding's size. A reaction's values are those of the site where its path was followed, and its product may lie lower at another. A table of the fastest reaction's rates takes each method's own fastest at each temperature. But on a layer each reaction's way in from the gas was followed too, and gives the top where it's the harder step. A star marks what is bound to the surface, and ·H a molecule or ligand that has taken up a hydrogen.", "rates": {"about": "Rates are by transition-state theory, from each named method's energies on r²SCAN+rVV10's structures, with a value for each temperature. The spread is the range of the methods' logarithms. rev-vdW-DF2 and optB88-vdW are close kin, so their agreement shows little. Gases are ideal, with their translation, rigid rotation, symmetry number and spin. Calculated vibrations are r²SCAN+rVV10's harmonic ones, of the whole molecule and of the surface's light atoms that it engages. A small imaginary one counts as real, and any under 50 cm⁻¹ is raised to that. Vibrations from the clean face are r²SCAN+rVV10's harmonic ones for the same sort of state without the inhibitor, so they leave out any entropy that crowding takes. Estimated vibrations come from a rule of ours, which turns a gas's rigid motions into soft vibrations and is fitted to calculated ones, so their prefactors are only typical ones. On 919 calculated states, most of them outside that fit, it misses the free energy's thermal part by 12% on average (about 13-fold in a rate at 280 °C), and by far more with bulky ligands, so it's shifted to match a like calculated state where there is one. Every site is taken to cover 0.2 nm², to match the calculated one, to ignore its neighbours and to trap each molecule that strikes it while it's empty. Desorption follows from that by detailed balance. “At once” marks a constant over kT/h, about 10¹³ s⁻¹, where this theory fails and no spread is given. A reaction's rate is how fast an unreacted site is converted for good, if that were its only reaction. A product can fall back until its by-product leaves, or until a further step uses it up, which is assumed to take a second. Only the time that a site spends unreacted is counted, so a rate can exceed that step's. An H atom that splits off an arriving molecule on a metal is assumed not to return. The rate includes the wait for a molecule, so it can't exceed the collisions, and methods that all reach that limit may still differ on the barrier. Tunnelling, other conformers and a weakly bound molecule's free gliding are left out, so the spread isn't the whole error. These are single steps on an ideal face, and not rates of growth.", "celsius": [150, 250, 350], "pressures_Pa": {"precursor": 10, "inhibitor": 100}}, "surfaces": {"Cu(111)": {"is": "bare Cu(111)", "work_function_eV": {"r²SCAN+rVV10": 4.93}}, "SiO₂": {"is": "amorphous SiO₂ with 4.1 OH per nm²", "note": "This is one patch of 1.5 nm² of one glass, whose sites differ from each other and from other patches'. It has strained small rings, and hollows about 5 Å deep.", "slab's_band_edges_from_the_vacuum_eV": {"r²SCAN+rVV10": {"highest_filled": -8.15, "lowest_empty": -1.93}, "HSE06-D3(BJ)": {"highest_filled": -9.09, "lowest_empty": -1.75}}}}, "precursor_on_the_clean_surfaces": {"Cu(111)": {"cell": "0.88 nm², 64 atoms before the gas, 4×4 k-points and 510 eV", "whole_molecule": {"held_by": "4 bonds between its Hf and the face's Cu and 3 bonds between its Cl and the face's Cu", "shortest_distances_Å": {"its Hf to the face's Cu": 2.51, "its Cl to the face's Cu": 2.43}, "its_most_stretched_bond": "Hf–Cl, by 8%", "bader_charge_of_the_bound_molecule_e": -0.3, "binding_energy_eV": {"r²SCAN+rVV10": -1.24, "rev-vdW-DF2": -0.72, "optB88-vdW": -0.78, "spread": "0.52 eV (42%)"}, "vibrations": "calculated", "desorption": {"log10_prefactor_per_second_at_250_C": 16.5, "log10_rate_constant_per_second": {"r²SCAN+rVV10": [3.0, 5.6, 7.4], "rev-vdW-DF2": [9.2, 10.6, 11.6], "optB88-vdW": [8.5, 10.1, 11.1], "spread": [6.2, 5.0, 4.2]}}}, "fastest_reaction_by_r²SCAN+rVV10_at_250_C": {"equation": "HfCl₄ → HfCl₃* + Cl*", "doubts": ["Some of these results are doubtful; see the notes after them."], "sort": "scission of its Hf–Cl bond", "lengths_at_its_top_Å": {"Hf–Cl, parting": 2.95}, "bader_charge_of_the_gas's_atoms_at_its_end_e": -0.21, "barrier_eV": {"r²SCAN+rVV10": 0.13, "rev-vdW-DF2": 0.08, "optB88-vdW": 0.08, "spread": "0.05 eV (38%)"}, "top_eV": {"r²SCAN+rVV10": -1.11, "rev-vdW-DF2": -0.64, "optB88-vdW": -0.7, "spread": "0.47 eV (42%)"}, "reaction_energy_eV": {"r²SCAN+rVV10": -1.19, "rev-vdW-DF2": -0.71, "optB88-vdW": -0.77, "spread": "0.48 eV (40%)"}, "vibrations": "calculated", "log10_prefactor_per_second_at_250_C": 12.8, "notes_on_the_results": {"doubts": ["By r²SCAN+rVV10 at 250 °C its product mostly falls back, so its rate rests on the assumed further step, and would be higher if that is quicker, as when its parts move apart on the metal or one of them desorbs."]}}, "log10_rate_of_the_fastest_reaction_per_site_per_second": {"r²SCAN+rVV10": [0.0, -1.4, -3.1], "rev-vdW-DF2": [-4.6, -6.1, -7.0], "optB88-vdW": [-3.9, -5.5, -6.5], "spread": [4.6, 4.7, 3.9]}}, "SiO₂": {"cell": "1.45 nm², 101 atoms before the gas, 1×1 k-points and 540 eV", "whole_molecule": {"held_by": "2 bonds between its Hf and the face's O and 2 hydrogen bonds between its Cl and the face's H", "shortest_distances_Å": {"its Hf to the face's O": 2.32, "its Cl to the face's H": 2.36}, "its_most_stretched_bond": "Hf–Cl, by 6%", "bader_charge_of_the_bound_molecule_e": -0.04, "binding_energy_eV": {"r²SCAN+rVV10": -1.32, "rev-vdW-DF2": -1.03, "optB88-vdW": -1.28, "HSE06-D3(BJ)": -1.36, "ωB97M-V": -1.44, "spread": "0.41 eV (31%)"}, "vibrations": "calculated", "desorption": {"log10_prefactor_per_second_at_250_C": 17.4, "log10_rate_constant_per_second": {"r²SCAN+rVV10": [3.0, 5.7, 7.6], "rev-vdW-DF2": [6.4, 8.5, 9.9], "optB88-vdW": [3.5, 6.2, 8.0], "HSE06-D3(BJ)": [2.5, 5.4, 7.3], "ωB97M-V": [1.6, 4.6, 6.7], "spread": [4.8, 3.9, 3.2]}}}, "fastest_reaction_by_r²SCAN+rVV10_at_250_C": {"equation": "O–H* + HfCl₄ → O–HfCl₃* + HCl", "sort": "exchange of its Cl with the face's O–H", "lengths_at_its_top_Å": {"O–H, parting": 1.39, "H–Cl, forming": 1.43, "Hf–O, forming": 2.1}, "barrier_eV": {"r²SCAN+rVV10": 0.59, "rev-vdW-DF2": 0.57, "optB88-vdW": 0.59, "HSE06-D3(BJ)": 0.63, "ωB97M-V": 0.72, "spread": "0.15 eV (25%)"}, "top_eV": {"r²SCAN+rVV10": -0.73, "rev-vdW-DF2": -0.47, "optB88-vdW": -0.69, "HSE06-D3(BJ)": -0.73, "ωB97M-V": -0.72, "spread": "0.26 eV (36%)"}, "reaction_energy_with_the_by_product_in_the_gas_eV": {"r²SCAN+rVV10": -0.56, "rev-vdW-DF2": -0.43, "optB88-vdW": -0.59, "HSE06-D3(BJ)": -0.66, "ωB97M-V": -0.67, "spread": "0.24 eV (43%)"}, "desorption_barrier_of_the_by_product_eV": {"r²SCAN+rVV10": 0.5, "rev-vdW-DF2": 0.4, "optB88-vdW": 0.49, "HSE06-D3(BJ)": 0.43, "ωB97M-V": 0.49, "spread": "0.10 eV (20%)"}, "vibrations": "calculated", "log10_prefactor_per_second_at_250_C": 12.5}, "log10_rate_of_the_fastest_reaction_per_site_per_second": {"r²SCAN+rVV10": [4.2, 4.1, 4.0], "rev-vdW-DF2": [4.1, 3.7, 3.1], "optB88-vdW": [4.2, 4.1, 4.0], "HSE06-D3(BJ)": [4.2, 4.1, 4.0], "ωB97M-V": [4.1, 4.1, 4.0], "spread": [0.1, 0.4, 0.9]}}}, "inhibitor_on_the_clean_surfaces": {"Cu(111)": {"cell": "0.88 nm², 64 atoms before the gas, 4×4 k-points and 510 eV", "whole_molecule": {"held_by": "1 bond between its N and the face's Cu", "shortest_distances_Å": {"its N to the face's Cu": 2.02}, "bader_charge_of_the_bound_molecule_e": 0.07, "binding_energy_eV": {"r²SCAN+rVV10": -1.03, "rev-vdW-DF2": -0.83, "optB88-vdW": -0.88, "spread": "0.20 eV (19%)"}, "vibrations": "calculated", "desorption": {"log10_prefactor_per_second_at_250_C": 16.5, "log10_rate_constant_per_second": {"r²SCAN+rVV10": [5.6, 7.7, 9.1], "rev-vdW-DF2": [8.1, 9.7, 10.8], "optB88-vdW": [7.4, 9.2, 10.4], "spread": [2.5, 2.0, 1.7]}}}, "fastest_reaction_by_r²SCAN+rVV10_at_250_C": {"equation": "imidazole → C₃H₃N₂* + H*, by C–H scission", "doubts": ["Some of these results are doubtful; see the notes after them."], "sort": "scission of one of its C–H bonds", "lengths_at_its_top_Å": {"C–H, parting": 1.51}, "bader_charge_of_the_gas's_atoms_at_its_end_e": -0.69, "barrier_eV": {"r²SCAN+rVV10": 1.08, "rev-vdW-DF2": 1.19, "optB88-vdW": 1.29, "spread": "0.21 eV (19%)"}, "top_eV": {"r²SCAN+rVV10": 0.05, "rev-vdW-DF2": 0.36, "optB88-vdW": 0.42, "spread": "0.37 eV"}, "reaction_energy_eV": {"r²SCAN+rVV10": -1.01, "rev-vdW-DF2": -0.58, "optB88-vdW": -0.54, "spread": "0.47 eV (47%)"}, "vibrations": "calculated", "log10_prefactor_per_second_at_250_C": 12.5, "notes_on_the_results": {"doubts": ["By r²SCAN+rVV10 at 250 °C its H could return within a second, so its rate holds only if that H is carried off."]}}, "log10_rate_of_the_fastest_reaction_per_site_per_second": {"r²SCAN+rVV10": [1.4, 1.5, 1.5], "rev-vdW-DF2": [-2.1, -1.5, -1.1], "optB88-vdW": [-2.8, -2.1, -1.5], "spread": [4.2, 3.6, 3.0]}, "other_reactions": [{"equation": "imidazole → N₂C₃H₃* + H*, by N–H scission", "doubts": ["Some of these results are doubtful; see the notes after them."], "r²SCAN+rVV10": {"top_eV": 0.23, "reaction_energy_eV": -0.72}, "notes_on_the_results": {"doubts": ["Its reaction energy is that of a lower form of the product, to which no way was calculated."]}}]}, "SiO₂": {"cell": "1.45 nm², 101 atoms before the gas, 1×1 k-points and 540 eV", "whole_molecule": {"held_by": "1 hydrogen bond between its N and the face's H", "shortest_distances_Å": {"its N to the face's H": 1.6}, "bader_charge_of_the_bound_molecule_e": 0.09, "binding_energy_eV": {"r²SCAN+rVV10": -1.29, "rev-vdW-DF2": -1.28, "optB88-vdW": -1.43, "HSE06-D3(BJ)": -1.36, "ωB97M-V": -1.26, "spread": "0.17 eV (13%)"}, "vibrations": "calculated", "desorption": {"log10_prefactor_per_second_at_250_C": 17.0, "log10_rate_constant_per_second": {"r²SCAN+rVV10": [2.6, 5.3, 7.2], "rev-vdW-DF2": [2.7, 5.5, 7.3], "optB88-vdW": [0.9, 4.0, 6.1], "HSE06-D3(BJ)": [1.7, 4.7, 6.6], "ωB97M-V": [2.9, 5.6, 7.4], "spread": [2.0, 1.6, 1.3]}}}, "fastest_reaction_by_r²SCAN+rVV10_at_250_C": {"equation": "OH* + imidazole → N₂C₃H₃* + H₂O", "sort": "condensation of its N–H with the face's O–H group", "lengths_at_its_top_Å": {"N–H, parting": 1.48, "O–H, parting": 1.03, "Si–N, forming": 1.99, "H–O, forming": 1.09}, "barrier_eV": {"r²SCAN+rVV10": 2.09, "rev-vdW-DF2": 2.06, "optB88-vdW": 2.14, "HSE06-D3(BJ)": 2.21, "ωB97M-V": 2.17, "spread": "0.15 eV (7%)"}, "top_eV": {"r²SCAN+rVV10": 0.8, "rev-vdW-DF2": 0.78, "optB88-vdW": 0.7, "HSE06-D3(BJ)": 0.85, "ωB97M-V": 0.91, "spread": "0.21 eV (26%)"}, "reaction_energy_with_the_by_product_in_the_gas_eV": {"r²SCAN+rVV10": 0.79, "rev-vdW-DF2": 0.75, "optB88-vdW": 0.68, "HSE06-D3(BJ)": 0.74, "ωB97M-V": 0.73, "spread": "0.11 eV (14%)"}, "the_same_with_the_product_settled_to_a_lower_form_which_the_rates_do_not_use_eV": {"r²SCAN+rVV10": 0.54, "rev-vdW-DF2": 0.51, "optB88-vdW": 0.44, "HSE06-D3(BJ)": 0.52, "ωB97M-V": 0.49, "spread": "0.10 eV (19%)"}, "desorption_barrier_of_the_by_product_eV": {"r²SCAN+rVV10": 0.36, "rev-vdW-DF2": 0.23, "optB88-vdW": 0.29, "HSE06-D3(BJ)": 0.22, "ωB97M-V": 0.32, "spread": "0.14 eV (39%)"}, "vibrations": "calculated", "log10_prefactor_per_second_at_250_C": 11.4}, "log10_rate_of_the_fastest_reaction_per_site_per_second": {"r²SCAN+rVV10": [-12.3, -8.0, -6.5], "rev-vdW-DF2": [-11.9, -7.7, -6.3], "optB88-vdW": [-12.8, -8.2, -5.8], "HSE06-D3(BJ)": [-13.7, -9.0, -6.9], "ωB97M-V": [-13.3, -9.0, -7.4], "spread": [1.8, 1.3, 1.6]}, "other_reactions": [{"equation": "imidazole → N₂C₃H₃* + H*, by N–H scission, opening one of the face's Si–O bonds", "r²SCAN+rVV10": {"top_eV": 0.98, "reaction_energy_eV": -0.16}, "notes_on_the_results": {"doubts": ["At 250 °C its product mostly falls back."]}}]}}, "inhibitor_layers": {"Cu(111)": {"form": "a layer of C₃H₃N₂ from imidazole, held by C–Cu and N–Cu bonds (imidazole → C₃H₃N₂* + ½ H₂)", "molecules_in_the_cell": 9, "molecules_per_nm2": 6.1, "height_Å": 4.9, "bonds_to_the_face": {"C–Cu": {"for_each_molecule": 1.8, "mean_Å": 2.06}, "N–Cu": {"for_each_molecule": 0.8, "mean_Å": 2.04}}, "share_of_the_face_hidden_from_above": 0.98, "widest_opening_from_above_Å": 0.5, "widest_opening_with_one_missing_Å": 2.4, "energy_of_adding_the_first_eV": {"r²SCAN+rVV10": -0.74, "rev-vdW-DF2": -0.48, "optB88-vdW": -0.5, "spread": "0.26 eV (35%)"}}, "SiO₂": {"form": "a layer of whole imidazole molecules (imidazole → imidazole*)", "molecules_in_the_cell": 7, "molecules_per_nm2": 4.8, "height_Å": 4.0, "hydrogen_bonds": {"the face's O–H to its N": {"for_each_molecule": 0.4, "mean_Å": 1.62}, "its N–H to the face's O": {"for_each_molecule": 0.7, "mean_Å": 1.8}}, "share_of_the_face_hidden_from_above": 0.88, "widest_opening_from_above_Å": 2.0, "widest_opening_with_one_missing_Å": 4.2, "face's_protons_left_in_the_cell": {"O–H": 5}, "energy_of_adding_the_first_eV": {"r²SCAN+rVV10": -1.29, "rev-vdW-DF2": -1.28, "optB88-vdW": -1.43, "HSE06-D3(BJ)": -1.36, "ωB97M-V": -1.26, "spread": "0.17 eV (13%)"}, "notes_on_the_results": {"doubts": ["By r²SCAN+rVV10 this form wouldn't be taken up in 100 s at 100 Pa and then stay for a second, between 100 and 300 °C, so the layer may not form."]}}}, "precursor_on_a_full_layer": {"Cu(111)": {"cell": "1.48 nm², with 180 atoms in the slab and its layer, 2×2 k-points and a cutoff of 510 eV", "not_searched": ["The products of scission of its Hf–Cl bond didn't keep their bonds as DFT relaxed them."], "whole_molecule": {"held_by": "no bond or hydrogen bond, going by distances", "shortest_distances_Å": {"its Hf to an inhibitor's H": 3.16}, "height_of_its_Hf_above_the_undisturbed_layer's_highest_heavy_atom_Å": 3.1, "bader_charge_of_the_bound_molecule_e": -0.16, "binding_energy_eV": {"r²SCAN+rVV10": -0.46, "rev-vdW-DF2": -0.4, "optB88-vdW": -0.57, "spread": "0.17 eV (37%)"}, "vibrations": "estimated", "desorption": {"log10_rate_constant_per_second": {"r²SCAN+rVV10": [12.3, "at once", "at once"], "rev-vdW-DF2": ["at once", "at once", "at once"], "optB88-vdW": [11.0, 12.1, 12.8]}}}, "fastest_reaction_by_r²SCAN+rVV10_at_250_C": {"equation": "[C₃H₂N₂]H* + HfCl₄ → [C₃H₂N₂]HfCl₃* + HCl, where the inhibitor's group is in square brackets", "sort": "an attack at the inhibitor's own N–H", "lengths_at_its_top_Å": {"N–H, parting": 2.01, "H–Cl, forming": 1.32, "Hf–N, forming": 2.26}, "barrier_eV": {"r²SCAN+rVV10": 2.28, "rev-vdW-DF2": 2.28, "optB88-vdW": 2.24, "spread": "0.04 eV (2%)"}, "top_eV": {"r²SCAN+rVV10": 1.82, "rev-vdW-DF2": 1.88, "optB88-vdW": 1.67, "spread": "0.21 eV (12%)"}, "reaction_energy_with_the_by_product_in_the_gas_eV": {"r²SCAN+rVV10": 1.73, "rev-vdW-DF2": 1.77, "optB88-vdW": 1.63, "spread": "0.14 eV (8%)"}, "vibrations": "estimated", "log10_prefactor_per_second_at_250_C": 12.7, "notes_on_the_results": {"doubts": ["In DFT its products didn't keep the equation's bonds while they lay together on the surface, so only their energy apart is given."]}}, "log10_rate_of_the_fastest_reaction_per_site_per_second": {"r²SCAN+rVV10": [-21.8, -17.7, -14.8], "rev-vdW-DF2": [-22.6, -18.3, -15.3], "optB88-vdW": [-20.1, -16.2, -13.6], "spread": [2.5, 2.1, 1.7]}}, "SiO₂": "It wasn't calculated, since this layer isn't shown to stay at any of these temperatures, by any of the methods."}, "precursor_on_a_layer_with_one_molecule_missing": {"Cu(111)": {"cell": "1.48 nm², with 172 atoms in the slab and its layer, 2×2 k-points and a cutoff of 510 eV", "whole_molecule": {"held_by": "bonding of its Hf to an inhibitor's C and hydrogen bonding of its Cl to an inhibitor's H", "shortest_distances_Å": {"its Cl to an inhibitor's H": 2.51, "its Hf to an inhibitor's C": 2.49}, "height_of_its_Hf_above_the_undisturbed_layer's_highest_heavy_atom_Å": 1.5, "bader_charge_of_the_bound_molecule_e": -0.19, "binding_energy_eV": {"r²SCAN+rVV10": -0.87, "rev-vdW-DF2": -0.71, "optB88-vdW": -0.93, "spread": "0.22 eV (25%)"}, "vibrations": "estimated", "desorption": {"log10_prefactor_per_second_at_250_C": 16.8, "log10_rate_constant_per_second": {"r²SCAN+rVV10": [7.2, 9.1, 10.3], "rev-vdW-DF2": [9.1, 10.6, 11.6], "optB88-vdW": [6.4, 8.4, 9.8], "spread": [2.7, 2.2, 1.8]}}}, "fastest_reaction_by_r²SCAN+rVV10_at_250_C": {"equation": "[C₃H₂N₂]H* + HfCl₄ → [C₃H₂N₂]HfCl₃* + HCl, where the inhibitor's group is in square brackets", "sort": "an attack at the inhibitor's own N–H", "lengths_at_its_top_Å": {"N–H, parting": 1.71, "H–Cl, forming": 1.38, "Hf–N, forming": 2.23}, "barrier_eV": {"r²SCAN+rVV10": 1.66, "rev-vdW-DF2": 1.77, "optB88-vdW": 1.81, "spread": "0.15 eV (9%)"}, "top_eV": {"r²SCAN+rVV10": 0.79, "rev-vdW-DF2": 1.06, "optB88-vdW": 0.87, "spread": "0.27 eV (34%)"}, "reaction_energy_with_the_by_product_in_the_gas_eV": {"r²SCAN+rVV10": 1.01, "rev-vdW-DF2": 1.2, "optB88-vdW": 1.04, "spread": "0.19 eV (19%)"}, "vibrations": "estimated", "log10_prefactor_per_second_at_250_C": 13.1, "notes_on_the_results": {"doubts": ["In the learned potential its products didn't keep the equation's bonds while they lay together on the surface, so only their energy apart is given."]}}, "log10_rate_of_the_fastest_reaction_per_site_per_second": {"r²SCAN+rVV10": [-9.7, -7.8, -6.5], "rev-vdW-DF2": [-12.8, -10.4, -8.7], "optB88-vdW": [-10.6, -8.6, -7.2], "spread": [3.1, 2.6, 2.2]}, "other_reactions": [{"equation": "HfCl₄ → HfCl₃* + Cl*", "r²SCAN+rVV10": {"top_eV": 0.52, "reaction_energy_eV": 0.3}, "notes_on_the_results": {"doubts": ["At 250 °C its product mostly falls back."]}}]}, "SiO₂": "It wasn't calculated, since this layer isn't shown to stay at any of these temperatures, by any of the methods."}, "comparison": {"about": "These are calculated steps on ideal slabs, and no forecast of whether or where a film grows, even where the methods agree. A rule that we built on such steps called 22 of 50 published cases of selective deposition rightly (44%), where always saying “no selectivity” gets 25. What follows comes from the same states as the rates above. The precursor's uptake is how often an empty site gains it for at least a second. Where the bound molecule stays that long, every collision is assumed to count, less any that a calculated saddle before that state turns back. Otherwise it's the collisions times the chance of its likeliest reaction that leaves its central atom there. It has a range where a product can fall back or carry that atom off, or where the whole molecule, if it ignored its neighbours, would fill most sites but leaves within a second, as the further step that uses that state up takes a second or no time. Where r²SCAN+rVV10 has a by-product leave within that second, its calculated exit is the further step, and gives no range. By our own criterion the inhibitor stays where a lone molecule takes the layer's form within 100 s at 100 Pa, and then can't return to the gas within a second. A form that loses an H to a metal, or an acidic one to a bare metallic nitride's N or a metal's adsorbed O (whose hop to the metal is assumed), stays instead unless it's over 0.2 eV uphill in free energy, with that H adsorbed or gone as H₂ at 0.1 Pa, and always where we lack the H's energy. The layer is then taken to be complete, unless heat removes one of its molecules, or takes one over the top of a scission on a metal (other than a β hydrogen's), within a second, which may only thin it, and the precursor then has no rate. Nor has it where a form that wouldn't last crosses such a top, or loses one of two fragments other than H, sooner than it returns to the gas. Otherwise, where no form stays the surface is taken to be clean, though a few molecules may still break there, and where only another form does, whose layer wasn't calculated, the precursor has no rate. A layer is full by our own cut-off on what a further molecule gains, and a missing molecule's site is as it was before the inhibitor came. Further bonds, cross-links and reactions of a molecule's leftover ligands are left out, and only a few sorts of loss were searched. A form that has given off a by-product is assumed not to return, though on a hydroxylated oxide it might, by taking a neighbouring OH's proton.", "the_inhibitor's_fate": {"Cu(111)": {"note": "These leave out its decomposition, which has no calculated rate.", "r²SCAN+rVV10": ["stays unless it decomposes", "stays unless it decomposes", "stays but may not fill its layer"], "rev-vdW-DF2": ["reacts too slowly to stay", "stays only if its by-product can't return", "doesn't stay"], "optB88-vdW": ["reacts too slowly to stay", "reacts too slowly to stay", "doesn't stay"]}, "SiO₂": {"r²SCAN+rVV10": ["reacts too slowly to stay", "reacts too slowly to stay", "reacts too slowly to stay"], "rev-vdW-DF2": ["reacts too slowly to stay", "reacts too slowly to stay", "reacts too slowly to stay"], "optB88-vdW": ["reacts too slowly to stay", "reacts too slowly to stay", "reacts too slowly to stay"], "HSE06-D3(BJ)": ["reacts too slowly to stay", "reacts too slowly to stay", "reacts too slowly to stay"], "ωB97M-V": ["reacts too slowly to stay", "reacts too slowly to stay", "reacts too slowly to stay"]}}, "log10_of_the_precursor's_uptake_on_Cu(111)_over_that_on_SiO₂": {"without the inhibitor": {"r²SCAN+rVV10": ["-3.0 to 0.0", "-5.5 to 0.0", "-7.1 to 0.0"], "rev-vdW-DF2": ["-8.7 to 0.1", "-9.8 to 0.4", "-10.1 to 0.9"], "optB88-vdW": ["-8.1 to 0.0", "-9.6 to 0.0", "-10.5 to 0.0"], "spread": [5.7, 4.3, 3.4]}}, "at_250_C": {"the inhibitor": "By r²SCAN+rVV10, on Cu(111) the inhibitor stays unless it decomposes, and on SiO₂ it reacts too slowly to stay. On Cu(111) the layer's form lasts only if the H that it loses is carried off. On Cu(111) no rate is given for the layer's loss by heat or H₂O. By optB88-vdW, on Cu(111) it reacts too slowly to stay.", "without the inhibitor": "By r²SCAN+rVV10, on Cu(111) the precursor is taken up by reacting (HfCl₄ → HfCl₃* + Cl*), at about 10^-1 s⁻¹, or at about 10^4 s⁻¹ if that product, which can fall back, is used up at once. On SiO₂ the precursor is taken up by reacting (O–H* + HfCl₄ → O–HfCl₃* + HCl), at about 10^4 s⁻¹. Its calculated uptake is left undecided between the two by all 3 methods."}}, "run_times": {"about": "Measured hours of all the calculations that this pair draws on, most of which other records share. A card is a GPU.", "programs": ["dft", "dft", "PET-MAD-S 1.6.0", "dft-python", "simple-dftd3 1.7"], "r²SCAN+rVV10": {"core_hours": 797.09}, "rev-vdW-DF2": {"core_hours": 187.05}, "optB88-vdW": {"core_hours": 207.97}, "HSE06-D3(BJ)": {"core_hours": 33.71, "card_hours": 0.03}, "ωB97M-V": {"core_hours": 74.68, "card_hours": 0.06}, "searches, and other runs": {"core_hours": 432.01, "card_hours": 0.28}}}